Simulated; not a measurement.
{"formula": "Tl3As2F9", "space_group": "P-3m1", "property": "refractive index and optical absorption", "method": {"name": "r²SCAN by independent particles, moved to HSE06's gap, without excitons, local fields, phonons or spin–orbit coupling", "program": "dft", "known_error": "In our tests on 54 crystals with direct gaps over 1.2 eV, it missed the refractive index measured below the gap by 3% on average, while Abbe numbers were about a quarter too high, and absorption near the edge was often only half the measured."}, "notes": ["If p, d or f levels of Tl form a band edge, spin–orbit coupling mixes them, which can brighten a weak or forbidden transition, though not one that parity forbids.", "The onsets share the error of HSE06's gap. In our tests on ten halides of Tl or Pb, HSE06 without spin–orbit coupling missed the measured gap by 0.3 eV on average, either way.", "In our tests on five halides of Tl or Pb, HSE06's gap with the coupling was 0.4 to 1.0 eV narrower than the measured one.", "Coordinates of k are in the reciprocal axes of the conventional cell.", "The remaining notes are on the crystal's structure and ground state.", "Without spin–orbit coupling, the gap in r²SCAN of a halide of Tl or Pb is typically about 10% too narrow.", "With spin–orbit coupling a gap in r²SCAN is usually too narrow, so it needn't be nearer the real one than the gap without."], "caution": "Some of these results are doubtful; see the notes after them.", "structure": {"cell": {"a": 6.472, "c": 7.345}, "sites": [["Tl", "1a", 0, 0, 0], ["Tl", "2d", "1/3", "2/3", 0.3034], ["As", "2d", "1/3", "2/3", 0.8153], ["F", "3e", 0.5, 0, 0], ["F", "6i", 0.1992, 0.8008, 0.6714]], "relaxed_in": "r²SCAN", "starting_structure": "a calculated one from the Alexandria database"}, "values": {"refractive_index_at_long_wavelengths": 1.76, "electronic_permittivity": 3.1, "refractive_index_at_589_nm": 1.8, "refractive_index_at_589_nm_by_polarisation": {"across c": 1.81, "along c": 1.78}, "birefringence_at_long_wavelengths": 0.028, "birefringence_at_589_nm": 0.037, "abbe_number": 26, "onset_of_direct_absorption_at_1_per_μm_eV": 4.36, "onset_above_band_gap_eV": 0.76, "onset_of_direct_absorption_at_10_per_μm_eV": 4.46, "direct_absorption_at_589_nm_per_μm": 0, "efficiency_of_an_ideal_solar_cell_0.5_μm_thick_by_direct_absorption_percent": 0.0}, "ground_state": {"method": "r²SCAN", "program": "dft", "energy_above_hull_meV_per_atom": 78, "magnetic_order": "none"}, "notes_on_the_results": {"notes": ["Every transition is moved up by 0.83 eV, which makes the least direct gap 4.36 eV, as in HSE06. The band gap in HSE06 is 3.60 eV, and without phonons nothing is absorbed between the two.", "The transition across r²SCAN's least direct gap, at a point near k = (0.26, 0, 0.26), is forbidden or nearly so: its Kane energy 2|p|²/m is under 0.01 eV. The first transition at that point whose mean Kane energy is 1 eV or more lies 1.82 eV higher. But absorption is strong just above that gap, so the transition across the least direct gap doesn't describe the edge.", "The polarisations' onsets lie close together: their spread, from where one reaches 1 per μm to where all do, is 0.01 eV.", "Up to 11 eV, the mean ε₂, smoothed by 0.1 eV, has peaks of 1.9 at 4.8 eV, 4.1 at 7.4 eV and 4.5 at 9.0 eV.", "Spin–orbit coupling, which is left out, narrows the least direct gap by 0.60 eV, and may move the onsets by as much."]}, "run_times": {"this_property": ["HSE06 single point with band energies (14 atoms, 36 k-points, bands at 6 k-points): 20 s on 16 vCPUs (Intel Xeon).", "r²SCAN single point with independent-particle optics (14 atoms, 100 k-points, 119 bands, k·p interpolation between the k-points): 48 s on 4 vCPUs (Intel Xeon).", "r²SCAN single point with independent-particle optics (14 atoms, 100 k-points, 1 k-point for the optics, 29 empty bands): 23 s on 4 vCPUs (Intel Xeon).", "Together these used 10 vCPU-minutes."]}}